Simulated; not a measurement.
{"formula": "Mo2O2(PO4)(P2O7)", "space_group": "Cc", "property": "band gap", "method": {"name": "HSE06, without phonons or spin–orbit coupling", "program": "dft", "known_error": "In our one test on a magnet of a 4d or 5d metal HSE06's gap was about 2 eV wider than the measured one, and in 44 magnetic insulators of 3d metals it missed by 0.7 eV on average."}, "notes": ["The least direct gap is taken within one spin.", "An atomic sphere holds only a third to three quarters of a 4d or 5d ion's spin.", "Coordinates of k are in the reciprocal axes of the conventional cell.", "The remaining notes are on the crystal's structure and ground state.", "The gap in r²SCAN+U may be too narrow, but a U on Mo or W can also open a gap in a crystal that is really a metal.", "r²SCAN+U can choose the wrong magnetic order, or give one to a crystal that really has none.", "A U can give moments to a compound with one d electron that really has none, as it does the metal SrVO₃, and VO₂, whose ions really pair."], "caution": "Some of these results are doubtful; see the notes after them.", "structure": {"cell": {"a": 10.659, "b": 14.664, "c": 8.836, "beta": 126.01}, "sites": [["Mo", "4a", 0, 0.0895, 0], ["Mo", "4a", 0.0079, 0.4092, 0.6561], ["P", "4a", 0.1992, 0.2123, 0.8934], ["P", "4a", 0.253, 0.4921, 0.5808], ["P", "4a", 0.3075, 0.2107, 0.2693], ["O", "4a", 0.0819, 0.1405, 0.8579], ["O", "4a", 0.0908, 0.0099, 0.557], ["O", "4a", 0.1199, 0.4317, 0.5518], ["O", "4a", 0.1433, 0.2811, 0.7434], ["O", "4a", 0.1673, 0.1603, 0.232], ["O", "4a", 0.1811, 0.4506, 0.9004], ["O", "4a", 0.2517, 0.2648, 0.0806], ["O", "4a", 0.3061, 0.4461, 0.245], ["O", "4a", 0.3501, 0.1636, 0.9463], ["O", "4a", 0.3786, 0.2778, 0.4242], ["O", "4a", 0.3805, 0.4319, 0.6099], ["O", "4a", 0.4097, 0.0065, 0.5937], ["O", "4a", 0.4262, 0.1411, 0.2891]], "relaxed_in": "r²SCAN+U (U = 2.7 eV on Mo)", "starting_structure": "a calculated one from the Alexandria database"}, "values": {"band_gap_eV": 1.54, "gap_type": "indirect, but nearly direct", "valence_top_at": "zone-boundary point k = (0.5, 0.5, 0)", "conduction_bottom_at": "Γ", "least_direct_gap_eV": 1.57, "least_direct_gap_at": "zone-boundary point k = (0.5, 0.5, 0)", "sizes_of_the_largest_moments_within_atomic_spheres_μB": {"Mo": 0.41}}, "ground_state": {"method": "r²SCAN+U", "program": "dft", "energy_above_hull_meV_per_atom": 10, "band_gap_eV": 1.38, "magnetic_order": "ferromagnetic", "kind_of_order_is_decided_in_this_method": false}, "notes_on_the_results": {"notes": ["Both edges belong to the majority spin.", "HSE06 can hold up moments and open a false gap in a compound of a 4d or 5d metal that is really a metal, as many ruthenates and molybdates are.", "The remaining notes are on the crystal's structure and ground state.", "The crystal lies 10 meV per atom above another structure of this formula, one from the Materials Project in space group P2_1/c.", "The magnetic order is undecided, since the lowest states are too close to rank with confidence."]}, "run_times": {"this_property": ["HSE06 single point with band energies (36 atoms, 16 k-points, bands at 4 k-points, spin-polarised): 2.0 min on 16 vCPUs (AMD EPYC).", "HSE06 single point with band energies (36 atoms, 16 k-points, bands at 4 k-points, spin-polarised): 85 s on 32 vCPUs (AMD EPYC).", "PBEsol+U single point, 2 runs (36 atoms, 4 k-points, spin-polarised): 15 to 18 s each on 4 vCPUs (AMD EPYC).", "PBEsol+U search for the lowest filling of the orbitals (36 atoms, 4 k-points, spin-polarised, light settings): 85 s on 4 vCPUs (AMD EPYC).", "Together these used 86 vCPU-minutes."]}}